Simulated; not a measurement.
{"material": "amorphous Zr₉₀Ge₅Te₅ oxide", "nominal_atomic_percent": {"Ge": 1.67, "O": 66.67, "Te": 1.67, "Zr": 30.0}, "how_its_cells_were_made": "The learned potential PET-MAD-S 1.6 cooled 6 melts of about 100 atoms (starting temperature 3800 to 4100 K) at 83 to 90 K/ps, with its pressure corrected to DFT's, to 45% of their starting temperature, and then to 300 K in a few ps. VASP, in r²SCAN+rVV10 without spin, then relaxed each glass's atoms and volume at 0 K. Springs kept the hot anions from pairing. So fast a quench leaves more disorder than a real glass has, and the composition may really crystallise or unmix.", "cell": "Number 4 of 6. One cell's values scatter about the glass's.", "atoms_in_the_cell": {"Ge": 2, "O": 68, "Te": 2, "Zr": 30}, "structure": {"method": "A learned potential's quench, last relaxed in r²SCAN+rVV10 by our DFT code.", "cubic_cell_side_angstrom": 10.891, "positions_angstrom": {"Ge": [[1.69, 4.85, 7.65], [6.2, 10.89, 3.27]], "O": [[5.34, 1.28, 2.41], [7.78, 2.0, 9.26], [4.02, 0.17, 8.26], [8.08, 4.6, 9.17], [7.88, 10.47, 0.63], [10.02, 4.73, 3.12], [5.55, 9.56, 2.07], [8.95, 7.42, 3.15], [2.08, 3.28, 3.99], [6.91, 10.16, 9.26], [5.29, 9.96, 4.48], [4.78, 5.7, 9.92], [2.09, 3.3, 6.71], [2.88, 0.6, 2.89], [10.54, 9.37, 3.34], [5.67, 2.66, 10.49], [9.05, 7.72, 8.67], [1.47, 0.58, 8.85], [10.34, 0.22, 1.23], [8.17, 5.25, 1.16], [0.96, 6.31, 2.29], [8.98, 4.99, 6.76], [4.86, 3.76, 4.87], [5.37, 7.01, 4.33], [7.83, 2.9, 6.26], [6.6, 7.5, 9.11], [2.84, 8.86, 7.56], [5.83, 4.52, 1.25], [10.65, 5.59, 10.67], [9.02, 10.06, 6.03], [0.53, 3.07, 1.32], [10.21, 2.4, 9.82], [3.68, 2.96, 1.73], [5.1, 0.08, 10.73], [3.12, 8.83, 5.08], [1.95, 7.78, 10.32], [7.54, 7.96, 1.02], [2.24, 10.54, 0.51], [3.07, 5.84, 6.91], [6.8, 0.59, 6.99], [6.6, 1.44, 4.49], [7.96, 10.5, 3.44], [10.09, 1.62, 6.67], [0.22, 6.74, 5.06], [4.37, 7.02, 1.8], [7.25, 4.86, 3.78], [2.51, 4.07, 9.06], [4.89, 2.56, 7.94], [5.7, 8.99, 7.02], [0.93, 6.5, 7.9], [4.39, 8.55, 10.03], [3.1, 2.14, 10.25], [0.04, 4.08, 5.39], [0.14, 4.08, 8.31], [0.56, 9.23, 8.91], [1.72, 0.73, 6.38], [8.46, 2.29, 1.02], [9.23, 2.38, 4.13], [0.43, 1.04, 3.61], [9.33, 10.66, 8.59], [2.77, 6.22, 4.5], [0.4, 9.0, 6.18], [4.18, 1.26, 5.56], [5.96, 5.75, 7.04], [8.18, 7.66, 6.26], [10.25, 8.1, 0.68], [2.39, 5.0, 0.53], [2.39, 8.65, 2.45]], "Te": [[6.67, 5.93, 2.27], [4.76, 7.14, 8.71]], "Zr": [[1.23, 10.35, 2.39], [9.09, 0.71, 10.31], [9.92, 6.26, 1.67], [2.52, 6.97, 1.13], [5.78, 2.4, 6.15], [8.89, 4.29, 4.82], [9.22, 3.22, 8.03], [2.51, 9.68, 9.47], [7.64, 9.4, 7.53], [0.82, 2.18, 5.31], [10.07, 2.07, 2.25], [4.28, 8.43, 3.36], [10.81, 7.46, 9.56], [1.88, 7.57, 6.14], [4.03, 4.01, 10.82], [1.11, 5.15, 3.96], [4.2, 10.08, 6.32], [7.84, 6.25, 7.8], [7.39, 3.62, 10.87], [4.62, 5.65, 5.5], [9.73, 8.26, 4.96], [6.26, 9.15, 0.06], [8.35, 0.95, 5.37], [3.85, 2.32, 3.63], [3.76, 0.99, 0.96], [0.15, 10.62, 7.42], [8.95, 9.26, 1.9], [5.85, 1.05, 9.1], [0.78, 3.86, 10.4], [2.81, 1.92, 8.1]]}}, "density": {"method": "The volume that VASP's r²SCAN+rVV10 gave after the learned potential's quench.", "known_error": "It was 4% from the measured density (root mean square) in 45 oxide glasses and dense films.", "g_per_cm3": 5.43}, "thermal_conductivity": {"method": "Calculated by the harmonic theory of Allen and Feldman, in r²SCAN+rVV10 without spin, by our plane-wave PAW DFT code. That relaxed the cell's atoms again at its volume, to 0.003 eV/Å, and found its force constants by perturbation theory, at 500 eV and Γ. They were interpolated to 4×4×4 wavevectors, with the long-ranged forces of the Born charges. A mode's diffusivity sums its couplings to the others by the heat flux, and we gave that sum's delta function a Gaussian's standard deviation of 1.1 meV, which is four spacings of the lower half of the modes. The modes have Bose–Einstein statistics, and the structure is frozen at every temperature. Anharmonicity, the long free paths of sound waves, any electrons' heat and a film's interfaces are left out.", "known_error": "It usually reads low, and it failed its check on films. For about 55 bulk oxide glasses at room temperature, it gave a median 0.8 of the measured value, and 0.65 to 1.1 for eight in ten. About a quarter of those were measured as diffusivities, which we multiplied by our own heat capacities. For 19 oxide and nitride films the median was 0.8 too, but that range was 0.5 to 1.6, and it predicted the changes between one laboratory's films no better than assuming none. In–Zn and In–Ga–Zn oxides read 0.45 to 0.75, and no oxide of Hf or Zr could be checked. Other temperatures are nearly unchecked, and the cold values can be much lower still, as Si₃N₄'s was at 100 K.", "at_300_k_w_per_m_k": 1.01, "along_x_y_and_z_at_300_k_w_per_m_k": [0.961, 1.02, 1.05], "by_temperature_w_per_m_k": {"100 K": 0.489, "150 K": 0.695, "200 K": 0.84, "250 K": 0.941, "300 K": 1.01, "400 K": 1.1, "500 K": 1.14, "600 K": 1.17}}, "dielectric_response": {"method": "Perturbation theory in r²SCAN+rVV10 by our DFT code, on a shifted 2×2×2 mesh, with the ions' part from the harmonic modes at Γ. One soft mode can dominate that part in a cell.", "known_error": "These weren't themselves checked against measurements. In 356 oxide cells both constants were a median 2% above those of a method in VASP, whose static constant erred by about 25% against measured oxides. That one was 1.6 to 1.8 times too high for five of nine films with much La or Zr, and only 0.4 to 0.6 of the four highest measured constants, those of Nb₂O₅, SrTa₂O₆, LaLuO₃ and a bismuth borate.", "electronic_dielectric_constant": 4.69, "static_dielectric_constant": 23.6, "mean_born_charges_e": {"Ge": 4.03, "O": -2.57, "Te": 4.77, "Zr": 5.23}}, "run_times": ["r²SCAN+rVV10 relaxation, perturbation theory with a field and Allen–Feldman sums in our DFT code (102 atoms): 591 s on 16 vCPUs (AMD EPYC)."]}